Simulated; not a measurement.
{"defect": "a vacancy of S", "passivant": "H and F", "place": "1.5 Å into the monolayer MoS₂ from interface 1, monolayer MoS₂ under amorphous HfO₂", "stack": "amorphous HfO₂ on monolayer MoS₂", "series": ["the passivants of one S vacancy (at S7, a vacancy of S) in a stack of amorphous HfO₂ on monolayer MoS₂, by the passivant"], "model": "The clean cell has 198 atoms and is 12.7 × 11.0 Å in the plane. It repeats 6 Å of monolayer MoS₂ and 13 Å of amorphous HfO₂, with no vacuum. The periodic stack alternates unstrained monolayer MoS₂ with amorphous HfO₂, whose outermost O atoms are 11 Å apart, across van der Waals gaps. One S atom has a weak bond of 2.9 Å to an exposed Hf. The oxide's faces have 2.9 hydroxyl groups per nm². The oxide was melted and quenched alone, between flat walls, on the learned potential NEP89, and then annealed on the learned potential PET-MAD, while a restraint kept the film from polarising along the normal. This one was chosen from 8 that r²SCAN+rVV10 relaxed, by their energies, gaps, built-in fields and odd coordinations. r²SCAN+rVV10 aged it by keeping whichever of 252 local disturbances lowered it without ordering the glass further, and relaxed its atoms and its period. It is one model of many possible local structures.", "method": "Plane-wave PAW DFT in our DFT code, with waves that fade out about a cutoff of 510 eV and end at 561, the one k-point (¼, ¼, ¼) and 0.01 eV of Gaussian smearing. The meta-GGA r²SCAN and the screened hybrid HSE06 each relaxed all the atoms, at a fixed lattice. In this stack r²SCAN has rVV10 and HSE06 has D3(BJ), and the others have no dispersion. In the model that corrects for periodic images, the sheet has its bulk crystal's permittivities over one layer's spacing, and a further 0.6 Å of vacuum, with smoothed edges, parts it from the insulator on each side. That width was fitted to the far atoms' potentials in 58 charged states of such stacks with glasses, and in five with h-BN. The learned potential PET-MAD, which knows no charge, relaxed 48 starts of the bare defect and 56 with the passivant, and proposed their forms. Rough neutral single points, and then the relaxed states' orbitals, suggested which charges could be stable with the Fermi level between about -0.3 and 2.4 eV on HSE06's scale below. No charge past ±4 was tried, nor past ±2 in a cell that differs from the clean one only by an O atom or an added H. r²SCAN relaxed the likeliest forms, and any that were built by rule, with the charge +4, +3, +2, +1, 0, −1, −2, −3 or −4 when bare and +2, +1, 0, −1, −2, −3 or −4 with the passivant. In each charge that the bare defect or the passivated one held, it also relaxed any new form among the lowest two that another learned potential found from those forms and 32 or more distortions. For the bare and the passivated defect that search had two rounds, whose starts and forms are counted together, repeats included. The second had more and other distortions, and handed up to twice as many forms to r²SCAN. In the end each charge's Gaussian was moved across the layers from the defect's centre, by its fitted dipole over that charge and by 4 Å at most. The dipole was fitted again there, and that correction is the one used unless it gave a lower energy. The forms were then ranked again. HSE06 relaxed the lowest of them, and further starts. Each charge's lowest state was then solved again with a free spin and a search for lower electronic states. A charge counts only if it stays at the defect, and its periodic images are removed by this study's own solution of Komsa and Pasquarello's model for layered dielectrics. The single points are only of the charges that HSE06 holds. So small a cell can't show a shallow level. A layer's band edges are calculated apart, in the same functional on a k-mesh, and lined up by the potential at its inner atoms. They are the bulk material's, and lack a thin layer's confinement, though a monolayer's are those of the lone sheet. A crystal's have r²SCAN's shift from spin–orbit coupling, which nothing else has, and a glass's lie in the tails of its bands. No energy has vibrations or temperature.", "known_errors": "Against 10 measured activation energies of H₂'s reaction with dangling bonds and of the H's loss, with zero-point terms, HSE06 was 0.35 eV off on average (16% of their size). That missed our marks, but beat predicting no change between like cases. The others' mean misses were: HISS 0.36 eV (17%), r²SCAN 0.39 eV (18%). At the Si and Ge of a channel, its barriers counted from H₂ in the gas were on average 0.33 eV too low (21%), and its energies to free an H atom 0.48 eV too high (18%). Some of the measured barriers count from H₂ dissolved in the oxide, which could move that first error by 0.1 eV (6%) either way. Those are all in Si, SiGe, SiC or SiO₂, and no other material's, passivant's or step's energy was checked. r²SCAN's anharmonic X–H stretches were on average 2.6% from 12 measured ones, some of them on free surfaces. That failed our check, as it did no better between like cases than predicting no change. Against 10 measured levels of dangling bonds at Si and SiC under SiO₂, HSE06 was 0.58 eV off on average (28% of the gap). That failed our check, as it did no better between like cases than predicting no change. On Si its +1/0 levels were on average 0.31 eV too low (28%), and its 0/−1 levels 0.13 eV too high (12%). On SiC those of a C adatom over a second-layer C, which may not be the measured centre, were 2.01 eV too high (62%). Against 46 measured levels of main-group defects in bulk crystals, placed in the middle of such stacks' channels, HSE06 gave a value for 43, and was 0.13 eV off on average (7% of the gap). That missed our marks, but beat predicting no change between like cases. Against 24 measured levels of transition metals placed likewise, HSE06 was 0.18 eV off on average (13% of the gap). That passed our check. Against 9 measured levels in insulators, which are less surely assigned, HSE06 gave a value for 7, and was 0.54 eV off on average (8% of the insulator's calculated gap), mostly too low. That missed our marks, but beat predicting no change between like cases. Against 36 measured valence offsets at insulators, HSE06 was 0.73 eV off on average (36% of their size), mostly too low. That missed our marks, but beat predicting no change between like cases. HSE06's isotropic hyperfine couplings were a median of 22% from 9 measured ones. That missed our marks, but beat predicting no change between like cases. A 4×4 k-mesh moved r²SCAN's formation energies of seven defects by up to 0.03 eV (about 1%) in a stack on Si that is 12 Å wide, and a Si vacancy's by 0.18 eV (about 5%) in one of 11 Å. The search for forms had one round unless the method says two, and it can miss a lower one, above all in a glass. After one round, a harder search put some charge over 0.1 eV lower in r²SCAN in 18 of 70 random defects, by 0.55 eV on average (19% of those formation energies) and up to 1.3. After two, a third round did so in 8 of 50 others, by 0.47 eV on average (23% of those formation energies) and up to 1.0. A state with fewer than two unpaired electrons had our DFT code's light search for lower electronic states, and its standard one lowered none of 180 such states. In 139 defects, VASP's r²SCAN levels on the same structures differed by 0.02 eV on average (0.8% of the first layer's HSE06 gap). In 73 cases drawn at random, a wider search from another seed found a passivated form over 0.1 eV lower in r²SCAN for 21, by up to 3.44 eV (74% of its binding energy). In 69 cases, VASP's r²SCAN binding energy on the same structures differed by 0.03 eV on average (0.5%).", "notes": ["Bare: In r²SCAN charge −1 lies 0.10 eV lower, by its relaxation alone, once the defect has moved to a site nearby, which isn't counted here.", "Bare: HSE06's charge −1 has opposed spins, and is a broken-symmetry state.", "With the passivant: In charge −1 the atoms ended in different forms in HSE06 and r²SCAN, so part of their difference is one of structure.", "With the passivant: In HSE06's charge −2 and −3 the whole sheet has slid along the film, as only so small a cell allows. That is in its energy.", "With the passivant: In charge +2 it lies 2.5 Å into the monolayer MoS₂ from interface 2, monolayer MoS₂ over amorphous HfO₂.", "With the passivant: In charge +1 it lies 2.5 Å into the monolayer MoS₂ from interface 2, monolayer MoS₂ over amorphous HfO₂.", "With the passivant: In charge 0 it lies 2.6 Å into the monolayer MoS₂ from interface 2, monolayer MoS₂ over amorphous HfO₂.", "With the passivant: In charge −1 it lies 2.6 Å into the monolayer MoS₂ from interface 2, monolayer MoS₂ over amorphous HfO₂.", "With the passivant: At a level outside the gap of monolayer MoS₂, one of the two charges would in time give its carrier to those bands. It stays at the defect here, since this thin cell's gap is wider or its own atoms hold it."], "conventions": "Edges, levels and orbitals count from each functional's own valence edge of monolayer MoS₂, where that layer comes nearest to the bare defect. A built-in field makes that edge vary with depth, which moves any energy that changes the charge. A binding energy is what it takes to remove the passivant, and a reaction energy is negative where passivation gives energy off. An energy at an edge or at mid-gap has the Fermi level there in monolayer MoS₂, and each defect in its lowest held charge. Atoms keep their numbers in the clean stack, added ones follow those, and z runs across the layers. Each near atom is at its periodic image nearest the defect, so a bond may cross the cell's edge. An IAO charge is an atom's charge in our DFT code's intrinsic atomic orbitals.", "band_edges_eV": {"HSE06": {"monolayer MoS₂": {"valence": 0.0, "conduction": 2.12}, "amorphous HfO₂": {"valence": -0.82, "conduction": 4.74}}, "HISS": {"monolayer MoS₂": {"valence": 0.0, "conduction": 2.14}, "amorphous HfO₂": {"valence": -1.25, "conduction": 5.1}}, "TASK": {"monolayer MoS₂": {"valence": 0.0, "conduction": 1.76}, "amorphous HfO₂": {"valence": -0.36, "conduction": 4.96}}, "r²SCAN": {"monolayer MoS₂": {"valence": 0.0, "conduction": 1.73}, "amorphous HfO₂": {"valence": -0.41, "conduction": 4.0}}}, "binding_energy_eV": {"against a free H atom and a free F atom": {"with both in charge +1": {"HSE06": 8.98, "HISS": 9.19}, "with both in charge 0": {"HSE06": 7.23, "HISS": 7.36, "r²SCAN": 7.24}, "with both in charge −1": {"HSE06": 6.11, "HISS": 6.18, "r²SCAN": 6.32}, "with both in charge −2": {"HSE06": 6.66, "HISS": 6.3, "r²SCAN": 6.95}, "at the valence edge": {"HSE06": 10.19, "HISS": 10.28, "r²SCAN": 10.03}, "at mid-gap": {"HSE06": 8.23, "HISS": 8.31, "r²SCAN": 8.3}, "at the conduction edge": {"HSE06": 6.66, "HISS": 6.35, "r²SCAN": 6.83}}}, "reaction_energy_at_mid-gap_eV": {"exchanging atoms with H₂ molecules and F₂ molecules": {"HSE06": -5.19, "HISS": -5.4, "r²SCAN": -5.1}, "from HF": {"HSE06": -2.28, "HISS": -2.36, "r²SCAN": -2.29}}, "effect on the gap of monolayer MoS₂": {"bare, it has a deep level in the gap; with the passivant, it has a deep level in the gap": ["HSE06", "HISS", "TASK", "r²SCAN"]}, "lowest_held_charges_as_the_Fermi_level_rises_through_that_gap": {"bare": {"HSE06": ["+1", "0", "−1", "−2"], "HISS": ["+1", "0", "−1", "−2"], "TASK": ["+1", "0", "−1"], "r²SCAN": ["0", "−1"]}, "passivated": {"HSE06": ["+2", "+1", "0", "−2"], "HISS": ["+2", "+1", "0"], "TASK": ["+2", "+1"], "r²SCAN": ["+2", "+1", "0"]}}, "charge_transition_levels_eV": {"bare": {"+1/0": {"HSE06": 0.16, "HISS": 0.17, "TASK": 0.15}, "0/−1": {"HSE06": 1.47, "HISS": 1.22, "TASK": 1.51, "r²SCAN": 1.32}, "−1/−2": {"HSE06": 2.1, "HISS": 2.05, "TASK": 2.16, "r²SCAN": 1.89}}, "passivated": {"+2/+1": {"HSE06": 1.21, "HISS": 1.09, "TASK": 1.41, "r²SCAN": 1.14}, "+1/0": {"HSE06": 1.91, "HISS": 2.01, "TASK": 1.89, "r²SCAN": 1.65}, "0/−1, which are never the lowest together in HSE06": {"HSE06": 2.58, "HISS": 2.41, "TASK": 2.61, "r²SCAN": 2.24}, "0/−2": {"HSE06": 2.07, "HISS": 2.17, "TASK": 1.91, "r²SCAN": 1.75}, "−1/−2, which are never the lowest together in HSE06": {"HSE06": 1.56, "HISS": 1.92, "TASK": 1.21, "r²SCAN": 1.26}, "−2/−3": {"HSE06": 2.39, "HISS": 2.51, "TASK": 2.28, "r²SCAN": 2.04}}}, "agreement_of_the_functionals": {"spread_of_the_binding_energy_at_mid-gap": "0.08 eV, or 1% of HSE06's binding energy", "all_give_the_reaction_with_the_elements_one_sign": true}, "bare_at_mid-gap_in_HSE06": [{"charge": "0", "net_spin_moment_mu_B": 0, "atoms": [{"atom": "Mo20", "bonds_angstrom": {"S8": 2.354, "S11": 2.37, "S22": 2.374, "S21": 2.376, "S10": 2.379}, "iao_charge": 0.38, "iao_charge_in_the_clean_stack": 0.41}, {"atom": "Mo6", "bonds_angstrom": {"S8": 2.355, "S3": 2.372, "S2": 2.374, "S28": 2.376, "S27": 2.381}, "iao_charge": 0.38, "iao_charge_in_the_clean_stack": 0.41}, {"atom": "Mo17", "bonds_angstrom": {"S8": 2.357, "S40": 2.366, "S18": 2.378, "S19": 2.38, "S39": 2.389}, "iao_charge": 0.37, "iao_charge_in_the_clean_stack": 0.41}], "distances_across_the_defect_angstrom": {"Mo20–Mo17": 3.08, "Mo6–Mo17": 3.08, "Mo20–Mo6": 3.09}, "largest_move_of_a_host_atom_angstrom": {"within 5 Å": 0.12, "beyond": 0.08}, "localised_orbitals": [{"eV": -0.14, "spin": "both", "filling": 1.0, "share_on_the_near_atoms": 0.52, "largest_shares": {"Mo17": 0.11, "Mo6": 0.11, "Mo20": 0.1, "S8": 0.05}}, {"eV": 1.78, "spin": "both", "filling": 0.0, "share_on_the_near_atoms": 0.73, "largest_shares": {"Mo17": 0.24, "Mo20": 0.17, "Mo6": 0.17}}, {"eV": 1.82, "spin": "both", "filling": 0.0, "share_on_the_near_atoms": 0.75, "largest_shares": {"Mo6": 0.22, "Mo20": 0.21, "Mo17": 0.14}}], "included_correction_for_periodic_images_eV": 0.0}], "passivated_in_HSE06": [{"charge": "+2", "net_spin_moment_mu_B": 0, "atoms": [{"atom": "H199", "bonds_angstrom": {"O114": 0.963}, "iao_charge": 0.38}, {"atom": "F200", "bonds_angstrom": {"Mo17": 2.187, "Mo20": 2.199, "Mo6": 2.205}, "bond_angles_degrees": [91.9, 92.1, 92.2], "iao_charge": -0.48}, {"atom": "Mo20", "bonds_angstrom": {"F200": 2.199, "S11": 2.363, "S22": 2.372, "S21": 2.378, "S10": 2.38, "S8": 2.383}, "iao_charge": 0.55, "iao_charge_in_the_clean_stack": 0.41}, {"atom": "Mo6", "bonds_angstrom": {"F200": 2.205, "S3": 2.368, "S28": 2.374, "S2": 2.375, "S27": 2.382, "S8": 2.384}, "iao_charge": 0.55, "iao_charge_in_the_clean_stack": 0.41}, {"atom": "Mo17", "bonds_angstrom": {"F200": 2.187, "S40": 2.356, "S19": 2.376, "S18": 2.376, "S8": 2.389, "S39": 2.391}, "iao_charge": 0.55, "iao_charge_in_the_clean_stack": 0.41}], "distances_across_the_defect_angstrom": {"Mo20–Mo17": 3.15, "Mo6–Mo17": 3.17, "Mo20–Mo6": 3.17}, "new_bonds_angstrom": {"Mo6–F200": 2.2, "Mo17–F200": 2.19, "Mo20–F200": 2.2, "O114–H199": 0.96}, "largest_move_of_a_host_atom_angstrom": {"within 5 Å": 0.75, "beyond": 0.11}, "localised_orbitals": [{"eV": 1.71, "spin": "both", "filling": 0.0, "share_on_the_near_atoms": 0.5, "largest_shares": {"Mo17": 0.16, "Mo20": 0.14, "Mo6": 0.11, "Mo41": 0.05}}, {"eV": 1.84, "spin": "both", "filling": 0.0, "share_on_the_near_atoms": 0.66, "largest_shares": {"Mo6": 0.21, "Mo20": 0.16, "Mo17": 0.14, "F200": 0.04}}, {"eV": 1.92, "spin": "both", "filling": 0.0, "share_on_the_near_atoms": 0.64, "largest_shares": {"Mo17": 0.16, "Mo20": 0.13, "Mo6": 0.12, "F200": 0.09}}], "included_correction_for_periodic_images_eV": 0.21, "near_atoms_angstrom": {"S8": [-0.26, 0.27, -1.01], "Mo17": [1.33, -0.64, 0.53], "F200": [-0.25, 0.27, 1.75], "Mo6": [-1.84, -0.65, 0.53], "Mo20": [-0.25, 2.09, 0.53], "S40": [1.35, -2.45, -0.97], "S19": [2.91, 0.24, -1.01], "S28": [-1.84, -2.46, -1.01], "S22": [1.3, 3.02, -1.01], "S39": [1.34, -2.46, 2.08], "S3": [-3.41, 0.23, -1.0], "S18": [2.89, 0.27, 2.07], "S11": [-1.81, 3.02, -0.98], "S27": [-1.84, -2.46, 2.08], "S21": [1.33, 3.0, 2.06], "S2": [-3.41, 0.24, 2.07], "S10": [-1.81, 2.99, 2.09], "H197": [1.22, -2.36, -3.2], "H199": [0.75, -0.57, -4.18], "O114": [1.09, 0.33, -4.22], "O109": [0.96, -2.82, -4.0], "O154": [-1.32, -0.59, -4.87], "Hf57": [-0.55, 1.4, -5.15], "Hf62": [3.19, 0.41, -4.71], "Hf87": [-0.82, -2.64, -5.35], "O131": [3.38, -1.62, -4.89], "O115": [1.01, -1.77, -6.43]}}, {"charge": "+1", "net_spin_moment_mu_B": 1, "atoms": [{"atom": "H199", "bonds_angstrom": {"O114": 0.978}, "iao_charge": 0.38}, {"atom": "F200", "bonds_angstrom": {"Mo6": 2.128, "Mo20": 2.132}, "bond_angles_degrees": [94.7], "iao_charge": -0.51}, {"atom": "Mo20", "bonds_angstrom": {"F200": 2.132, "S11": 2.365, "S10": 2.378, "S21": 2.379, "S22": 2.383, "S8": 2.388}, "iao_charge": 0.57, "iao_charge_in_the_clean_stack": 0.41}, {"atom": "Mo6", "bonds_angstrom": {"F200": 2.128, "S3": 2.369, "S2": 2.374, "S28": 2.382, "S27": 2.386, "S8": 2.39}, "iao_charge": 0.56, "iao_charge_in_the_clean_stack": 0.41}, {"atom": "Mo17", "bonds_angstrom": {"S40": 2.351, "S19": 2.361, "S8": 2.363, "S18": 2.382, "S39": 2.402}, "iao_charge": 0.47, "iao_charge_in_the_clean_stack": 0.41}], "distances_across_the_defect_angstrom": {"Mo20–Mo6": 3.13, "Mo20–Mo17": 3.25, "Mo6–Mo17": 3.26}, "new_bonds_angstrom": {"Mo6–F200": 2.13, "Mo20–F200": 2.13, "O114–H199": 0.98}, "largest_move_of_a_host_atom_angstrom": {"within 5 Å": 1.12, "beyond": 0.4}, "hirshfeld_spins": {"Mo17": 0.8}, "hyperfine_couplings_MHz": [{"atom": "F200", "isotope": "F-19", "isotropic": 375.5, "principal_values": [280.9, 282.1, 563.5]}, {"atom": "Mo17", "isotope": "Mo-95", "isotropic": 58.2, "principal_values": [16.2, 57.8, 100.6]}, {"atom": "Mo38", "isotope": "Mo-95", "isotropic": -5.4, "principal_values": [-9.1, -5.1, -2.0]}, {"atom": "Mo32", "isotope": "Mo-95", "isotropic": -5.0, "principal_values": [-8.7, -4.6, -1.5]}], "localised_orbitals": [{"eV": 0.47, "spin": "up", "filling": 1.0, "share_on_the_near_atoms": 0.71, "largest_shares": {"Mo17": 0.41, "F200": 0.07}}, {"eV": 2.1, "spin": "down", "filling": 0.0, "share_on_the_near_atoms": 0.36, "largest_shares": {"Mo20": 0.11, "Mo6": 0.1, "Mo17": 0.07, "Mo41": 0.05}}, {"eV": 2.11, "spin": "up", "filling": 0.0, "share_on_the_near_atoms": 0.37, "largest_shares": {"Mo20": 0.12, "Mo6": 0.11, "Mo17": 0.06, "Mo41": 0.05}}, {"eV": 2.28, "spin": "down", "filling": 0.0, "share_on_the_near_atoms": 0.56, "largest_shares": {"Mo17": 0.16, "Mo20": 0.13, "Mo6": 0.1, "F200": 0.05}}], "included_correction_for_periodic_images_eV": 0.08}, {"charge": "0", "net_spin_moment_mu_B": 0, "atoms": [{"atom": "H199", "bonds_angstrom": {"O114": 0.977}, "iao_charge": 0.39}, {"atom": "F200", "bonds_angstrom": {"Mo6": 2.109, "Mo20": 2.132}, "bond_angles_degrees": [93.1], "iao_charge": -0.52}, {"atom": "Mo20", "bonds_angstrom": {"F200": 2.132, "S11": 2.37, "S10": 2.379, "S8": 2.381, "S21": 2.385, "S22": 2.398}, "iao_charge": 0.55, "iao_charge_in_the_clean_stack": 0.41}, {"atom": "Mo6", "bonds_angstrom": {"F200": 2.109, "S3": 2.368, "S2": 2.374, "S27": 2.39, "S8": 2.393, "S28": 2.396}, "iao_charge": 0.55, "iao_charge_in_the_clean_stack": 0.41}, {"atom": "Mo17", "bonds_angstrom": {"S8": 2.335, "S19": 2.341, "S40": 2.345, "S18": 2.378, "S39": 2.41}, "iao_charge": 0.31, "iao_charge_in_the_clean_stack": 0.41}], "distances_across_the_defect_angstrom": {"Mo20–Mo6": 3.08, "Mo20–Mo17": 3.23, "Mo6–Mo17": 3.29}, "new_bonds_angstrom": {"Mo6–F200": 2.11, "Mo20–F200": 2.13, "O114–H199": 0.98}, "largest_move_of_a_host_atom_angstrom": {"within 5 Å": 1.12, "beyond": 0.5}, "localised_orbitals": [{"eV": 1.63, "spin": "both", "filling": 1.0, "share_on_the_near_atoms": 0.74, "largest_shares": {"Mo17": 0.44}}], "included_correction_for_periodic_images_eV": -0.07}, {"charge": "−1", "net_spin_moment_mu_B": 1, "atoms": [{"atom": "H199", "bonds_angstrom": {"O114": 0.976}, "iao_charge": 0.39}, {"atom": "F200", "bonds_angstrom": {"Mo6": 2.091, "Mo17": 2.244}, "bond_angles_degrees": [96.8], "iao_charge": -0.57}, {"atom": "Mo20", "bonds_angstrom": {"S22": 2.33, "S8": 2.342, "S11": 2.359, "S21": 2.382, "S10": 2.391}, "iao_charge": 0.32, "iao_charge_in_the_clean_stack": 0.41}, {"atom": "Mo6", "bonds_angstrom": {"F200": 2.091, "S28": 2.366, "S27": 2.375, "S2": 2.376, "S3": 2.384, "S8": 2.439}, "iao_charge": 0.55, "iao_charge_in_the_clean_stack": 0.41}, {"atom": "Mo17", "bonds_angstrom": {"F200": 2.244, "S19": 2.367, "S18": 2.372, "S8": 2.38, "S40": 2.412, "S39": 2.42}, "iao_charge": 0.53, "iao_charge_in_the_clean_stack": 0.41}], "distances_across_the_defect_angstrom": {"Mo20–Mo17": 3.16, "Mo6–Mo17": 3.24, "Mo20–Mo6": 3.35}, "new_bonds_angstrom": {"Mo6–F200": 2.09, "Mo17–F200": 2.24, "O114–H199": 0.98}, "largest_move_of_a_host_atom_angstrom": {"within 5 Å": 1.09, "beyond": 0.55}, "hirshfeld_spins": {"Mo17": 0.71, "Mo6": 0.2}, "hyperfine_couplings_MHz": [{"atom": "F200", "isotope": "F-19", "isotropic": 40.6, "principal_values": [-22.9, -4.9, 149.5]}, {"atom": "Mo17", "isotope": "Mo-95", "isotropic": 76.5, "principal_values": [44.0, 68.5, 117.0]}, {"atom": "Mo20", "isotope": "Mo-95", "isotropic": 19.5, "principal_values": [6.2, 19.2, 32.9]}, {"atom": "Mo6", "isotope": "Mo-95", "isotropic": 20.5, "principal_values": [8.3, 23.1, 30.1]}], "localised_orbitals": [{"eV": 0.88, "spin": "down", "filling": 1.0, "share_on_the_near_atoms": 0.4, "largest_shares": {"Mo6": 0.13, "Mo9": 0.09, "Mo20": 0.08, "Mo17": 0.05}}, {"eV": 1.97, "spin": "up", "filling": 1.0, "share_on_the_near_atoms": 0.7, "largest_shares": {"Mo17": 0.22, "Mo20": 0.18, "Mo6": 0.1, "Mo38": 0.06}}, {"eV": 2.14, "spin": "down", "filling": 1.0, "share_on_the_near_atoms": 0.74, "largest_shares": {"Mo20": 0.43, "F200": 0.07}}, {"eV": 2.23, "spin": "up", "filling": 1.0, "share_on_the_near_atoms": 0.69, "largest_shares": {"Mo20": 0.27, "Mo17": 0.17, "Mo6": 0.1, "Mo38": 0.04}}], "included_correction_for_periodic_images_eV": 0.02}, {"charge": "−2", "net_spin_moment_mu_B": 2, "atoms": [{"atom": "H199", "bonds_angstrom": {"Mo20": 1.984, "Mo17": 2.007, "Mo6": 2.104}, "bond_angles_degrees": [99.9, 101.0, 103.3], "iao_charge": -0.17}, {"atom": "F200", "bonds_angstrom": {"Hf69": 1.947}, "iao_charge": -0.54}, {"atom": "Mo20", "bonds_angstrom": {"H199": 1.984, "S22": 2.376, "S11": 2.381, "S10": 2.387, "S8": 2.391, "S21": 2.392}, "iao_charge": 0.4, "iao_charge_in_the_clean_stack": 0.41}, {"atom": "Mo6", "bonds_angstrom": {"H199": 2.104, "S3": 2.369, "S28": 2.384, "S2": 2.385, "S27": 2.395, "S8": 2.396}, "iao_charge": 0.42, "iao_charge_in_the_clean_stack": 0.41}, {"atom": "Mo17", "bonds_angstrom": {"H199": 2.007, "S40": 2.372, "S19": 2.382, "S39": 2.398, "S8": 2.399, "S18": 2.402}, "iao_charge": 0.41, "iao_charge_in_the_clean_stack": 0.41}], "distances_across_the_defect_angstrom": {"Mo20–Mo17": 3.13, "Mo6–Mo17": 3.15, "Mo20–Mo6": 3.15}, "new_bonds_angstrom": {"Mo6–H199": 2.1, "Mo17–H199": 2.01, "Mo20–H199": 1.98, "Hf69–F200": 1.95, "Hf77–O160": 2.37}, "largest_move_of_a_host_atom_angstrom": {"within 5 Å": 0.79, "beyond": 0.74}, "hirshfeld_spins": {"Mo6": 0.69, "Mo17": 0.65, "Mo20": 0.62}, "hyperfine_couplings_MHz": [{"atom": "H199", "isotope": "H-1", "isotropic": -60.5, "principal_values": [-72.0, -56.2, -53.4]}, {"atom": "Mo6", "isotope": "Mo-95", "isotropic": 27.3, "principal_values": [15.1, 19.0, 47.8]}, {"atom": "Mo17", "isotope": "Mo-95", "isotropic": 28.5, "principal_values": [17.9, 20.1, 47.6]}, {"atom": "Mo20", "isotope": "Mo-95", "isotropic": 27.0, "principal_values": [16.9, 18.7, 45.5]}], "localised_orbitals": [{"eV": 1.12, "spin": "up", "filling": 1.0, "share_on_the_near_atoms": 0.76, "largest_shares": {"Mo17": 0.24, "Mo6": 0.18, "Mo20": 0.1, "H199": 0.08}}, {"eV": 1.15, "spin": "up", "filling": 1.0, "share_on_the_near_atoms": 0.77, "largest_shares": {"Mo20": 0.24, "Mo6": 0.19, "Mo17": 0.1, "H199": 0.08}}, {"eV": 2.68, "spin": "down", "filling": 0.0, "share_on_the_near_atoms": 0.5, "largest_shares": {"Mo17": 0.12, "Mo20": 0.12, "Mo6": 0.05, "Mo29": 0.05}}, {"eV": 2.71, "spin": "down", "filling": 0.0, "share_on_the_near_atoms": 0.67, "largest_shares": {"Mo6": 0.16, "Mo17": 0.11, "Mo20": 0.09, "H199": 0.07}}], "included_correction_for_periodic_images_eV": 0.12}, {"charge": "−3", "net_spin_moment_mu_B": 1, "atoms": [{"atom": "H199", "bonds_angstrom": {"Mo6": 1.904, "Mo17": 2.077, "Mo20": 2.121}, "bond_angles_degrees": [93.3, 103.6, 107.7], "iao_charge": -0.15}, {"atom": "F200", "bonds_angstrom": {"Hf69": 1.928}, "iao_charge": -0.52}, {"atom": "Mo20", "bonds_angstrom": {"H199": 2.121, "S22": 2.376, "S8": 2.386, "S10": 2.387, "S21": 2.392, "S11": 2.4}, "iao_charge": 0.4, "iao_charge_in_the_clean_stack": 0.41}, {"atom": "Mo6", "bonds_angstrom": {"H199": 1.904, "S3": 2.354, "S28": 2.379, "S2": 2.384, "S27": 2.399, "S8": 2.406}, "iao_charge": 0.33, "iao_charge_in_the_clean_stack": 0.41}, {"atom": "Mo17", "bonds_angstrom": {"H199": 2.077, "S19": 2.349, "S18": 2.391, "S8": 2.397, "S40": 2.397, "S39": 2.42}, "iao_charge": 0.34, "iao_charge_in_the_clean_stack": 0.41}], "distances_across_the_defect_angstrom": {"Mo20–Mo17": 3.05, "Mo20–Mo6": 3.17, "Mo6–Mo17": 3.22}, "new_bonds_angstrom": {"Mo6–H199": 1.9, "Mo17–H199": 2.08, "Mo20–H199": 2.12, "Hf69–F200": 1.93, "Hf77–O160": 2.34}, "largest_move_of_a_host_atom_angstrom": {"within 5 Å": 0.87, "beyond": 0.83}, "hirshfeld_spins": {"Mo20": 0.69, "Mo17": 0.29, "Mo32": -0.14, "Mo6": 0.13}, "hyperfine_couplings_MHz": [{"atom": "Mo20", "isotope": "Mo-95", "isotropic": 61.0, "principal_values": [35.0, 45.0, 103.1]}, {"atom": "H199", "isotope": "H-1", "isotropic": -45.4, "principal_values": [-57.3, -50.3, -28.5]}, {"atom": "Mo17", "isotope": "Mo-95", "isotropic": 30.3, "principal_values": [13.7, 23.8, 53.3]}, {"atom": "Mo32", "isotope": "Mo-95", "isotropic": -14.9, "principal_values": [-24.4, -16.2, -4.1]}], "localised_orbitals": [{"eV": 0.69, "spin": "down", "filling": 1.0, "share_on_the_near_atoms": 0.53, "largest_shares": {"Mo6": 0.12, "Mo20": 0.08, "Mo9": 0.07, "Mo17": 0.07}}, {"eV": 1.73, "spin": "up", "filling": 1.0, "share_on_the_near_atoms": 0.78, "largest_shares": {"Mo20": 0.34, "Mo6": 0.14, "H199": 0.08, "Mo17": 0.06}}, {"eV": 1.91, "spin": "up", "filling": 1.0, "share_on_the_near_atoms": 0.78, "largest_shares": {"Mo17": 0.31, "Mo6": 0.16, "H199": 0.08, "Mo20": 0.06}}, {"eV": 2.19, "spin": "down", "filling": 1.0, "share_on_the_near_atoms": 0.77, "largest_shares": {"Mo17": 0.22, "Mo6": 0.2, "H199": 0.08, "Mo20": 0.06}}], "included_correction_for_periodic_images_eV": 0.22}], "hydrogen's_vibrations_in_r²SCAN": {"charge": "+2", "stretches_with_only_that_bond's_atoms_moving_per_cm": [{"bond": "O114–H199", "length_angstrom": 0.968, "with_H": {"harmonic": 3707, "anharmonic_fundamental": 3523}, "with_D": {"harmonic": 2699, "anharmonic_fundamental": 2601}}]}, "higher_forms_with_the_passivant": {"charge +2": {"r²SCAN": [{"eV_higher": 0.15, "net_spin_moment_mu_B": 0, "new_bonds_angstrom": {"Mo6–F200": 2.21, "Mo17–F200": 2.2, "Mo20–F200": 2.2, "O114–H199": 0.98}}, {"eV_higher": 0.53, "net_spin_moment_mu_B": 0, "new_bonds_angstrom": {"Mo6–F200": 2.21, "Mo17–F200": 2.2, "Mo20–F200": 2.2, "Hf60–H199": 2.44, "Hf93–O130": 2.46, "O157–H199": 1.0}, "broken_bonds_angstrom": {"Hf93–O157": 2.89}}]}, "charge +1": {"r²SCAN": [{"eV_higher": 0.05, "net_spin_moment_mu_B": 1, "new_bonds_angstrom": {"Mo6–F200": 2.14, "Mo17–F200": 2.14, "O114–H199": 0.98}}, {"eV_higher": 0.21, "net_spin_moment_mu_B": 1, "new_bonds_angstrom": {"Mo6–F200": 2.14, "Mo20–F200": 2.14, "O114–H199": 0.97}}, {"eV_higher": 0.59, "net_spin_moment_mu_B": 1, "new_bonds_angstrom": {"Mo6–F200": 2.14, "Mo20–F200": 2.14, "Hf60–H199": 2.43, "Hf93–O130": 2.47, "O157–H199": 1.0}, "broken_bonds_angstrom": {"Hf93–O157": 2.89}}, {"eV_higher": 2.1, "net_spin_moment_mu_B": 1, "new_bonds_angstrom": {"Mo6–H199": 1.84, "Mo6–F200": 2.14, "Mo17–H199": 1.88, "Mo20–F200": 2.14, "Mo38–H199": 1.89}}]}, "charge 0": {"HSE06": [{"eV_higher": 0.07, "net_spin_moment_mu_B": 0, "new_bonds_angstrom": {"Mo6–F200": 2.12, "Mo17–F200": 2.13, "O114–H199": 0.98}}], "r²SCAN": [{"eV_higher": 0.06, "net_spin_moment_mu_B": 0, "new_bonds_angstrom": {"Mo6–F200": 2.13, "Mo17–F200": 2.18, "O114–H199": 0.98}}, {"eV_higher": 0.25, "net_spin_moment_mu_B": 0, "new_bonds_angstrom": {"Mo17–F200": 2.15, "Mo20–F200": 2.15, "O114–H199": 0.98}}, {"eV_higher": 0.86, "net_spin_moment_mu_B": 0, "new_bonds_angstrom": {"Mo6–F200": 2.13, "Mo20–F200": 2.15, "O137–H199": 0.97}}, {"eV_higher": 1.04, "net_spin_moment_mu_B": 0, "new_bonds_angstrom": {"Mo6–F200": 2.03, "Mo17–H199": 1.83, "Mo20–H199": 1.83}}]}, "charge −1": {"HSE06": [{"eV_higher": 0.14, "net_spin_moment_mu_B": 1, "new_bonds_angstrom": {"Mo6–H199": 1.97, "Mo20–H199": 1.87, "Hf69–F200": 1.98, "Hf77–O160": 2.42}}], "r²SCAN": [{"eV_higher": 0.11, "net_spin_moment_mu_B": 1, "new_bonds_angstrom": {"Mo6–F200": 2.1, "Mo17–F200": 2.31, "O114–H199": 0.98}}, {"eV_higher": 0.17, "net_spin_moment_mu_B": 1, "new_bonds_angstrom": {"Mo6–F200": 2.06, "Mo17–H199": 1.86, "Mo20–H199": 1.83}}, {"eV_higher": 0.25, "net_spin_moment_mu_B": 1, "new_bonds_angstrom": {"Mo6–H199": 1.84, "Mo17–F200": 2.05, "Mo20–H199": 1.86}}, {"eV_higher": 0.34, "net_spin_moment_mu_B": 1, "new_bonds_angstrom": {"Mo17–F200": 2.25, "Mo20–F200": 2.13, "O114–H199": 0.98}}]}, "charge −2": {"HSE06": [{"eV_higher": 0.34, "net_spin_moment_mu_B": 0, "new_bonds_angstrom": {"Mo6–H199": 2.2, "Mo17–H199": 2.13, "Mo20–H199": 1.83, "Hf69–F200": 1.95, "Hf77–O160": 2.37}}], "r²SCAN": [{"eV_higher": 0.19, "net_spin_moment_mu_B": 0, "new_bonds_angstrom": {"Mo6–H199": 2.2, "Mo17–H199": 2.11, "Mo20–H199": 1.84, "Hf69–F200": 1.95, "Hf77–O160": 2.37}}, {"eV_higher": 1.12, "net_spin_moment_mu_B": 0, "new_bonds_angstrom": {"Mo6–H199": 1.77, "Mo17–F200": 2.11, "Mo20–H199": 2.0}}, {"eV_higher": 1.16, "net_spin_moment_mu_B": 0, "new_bonds_angstrom": {"Mo6–H199": 1.79, "Mo17–H199": 1.98, "Mo20–F200": 2.09}}, {"eV_higher": 1.5, "net_spin_moment_mu_B": 0, "new_bonds_angstrom": {"Mo6–F200": 2.11, "Mo17–F200": 2.31, "O114–H199": 0.98}}, {"eV_higher": 1.85, "net_spin_moment_mu_B": 0, "new_bonds_angstrom": {"Mo17–F200": 2.31, "Mo20–F200": 2.11, "O114–H199": 0.99}}]}, "charge −3": {"r²SCAN": [{"eV_higher": 1.46, "net_spin_moment_mu_B": 1, "new_bonds_angstrom": {"Mo6–H199": 1.83, "Mo17–F200": 2.1, "Mo20–H199": 1.94}}, {"eV_higher": 2.14, "net_spin_moment_mu_B": 1, "new_bonds_angstrom": {"Mo6–F200": 2.09, "Mo17–F200": 2.39, "S19–Hf62": 3.2, "O114–H199": 0.97}}]}}, "run_times": ["r²SCAN relaxation in our DFT code, 25 runs (197 to 198 atoms): 98 to 1,649 s each on 16 vCPUs (AMD EPYC, AMD EPYC 9755, Intel Xeon).", "search of the defect's forms with the learned potential PET-MAD, 4 runs (197 to 199 atoms): 114 to 353 s each on 16 vCPUs (AMD EPYC).", "r²SCAN single point with a search for lower states in our DFT code, 5 runs (197 to 198 atoms): 331 to 1,085 s each on 16 vCPUs (AMD EPYC).", "r²SCAN rough single points on the proposed forms in our DFT code, 9 runs (197 to 199 atoms): 46 to 200 s each on 16 vCPUs (AMD EPYC, AMD EPYC 9755, Intel Xeon 6975P-C).", "relaxations with a learned potential, and not DFT, 22 runs (197 to 199 atoms): 4 to 24 s each on one shared H100.", "HSE06 relaxation in our DFT code (198 atoms): 648 s on 16 vCPUs (AMD EPYC).", "HSE06 single point with a search for lower states in our DFT code, 5 runs (197 to 198 atoms): 58 to 150 s each on one H200.", "HSE06 relaxation in our DFT code, 6 runs (197 atoms): 24 to 48 s each on one H200.", "HSE06 relaxation in our DFT code, 12 runs (197 to 199 atoms): 23 to 87 s each on one H100.", "r²SCAN relaxation in our DFT code, 83 runs (198 to 199 atoms): 15 to 67 s each on one H100.", "r²SCAN single point with a search for lower states in our DFT code, 7 runs (199 atoms): 22 to 36 s each on one H100.", "HSE06 single point with a search for lower states in our DFT code, 6 runs (199 atoms): 63 to 113 s each on one H100.", "HISS single point with a search for lower states in our DFT code, 4 runs (197 atoms): 116 to 217 s each on one H200.", "HISS single point with a search for lower states in our DFT code, 7 runs (198 to 199 atoms): 92 to 445 s each on one H100.", "TASK single point with a search for lower states in our DFT code, 5 runs (197 to 198 atoms): 391 to 1,031 s each on 16 vCPUs (AMD EPYC).", "TASK single point with a search for lower states in our DFT code, 6 runs (199 atoms): 23 to 34 s each on one H100.", "r²SCAN displacements of hydrogen in our DFT code (199 atoms): 588 s on 16 vCPUs (AMD EPYC 9755)."]}